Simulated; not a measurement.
{"material": "Ti₃Rh₅ on ZnO(10-10)", "family": "contacts to zinc oxide and gallium oxide", "design": {"semiconductor": "ZnO", "face": "(10-10)", "contact": "Ti3Rh5"}, "name": "Ti₃Rh₅ on ZnO(10-10)", "semiconductor": "ZnO", "semiconductor_face": "(10-10)", "contact": "Ti3Rh5", "contact_structure": "relaxed from COD 1523696", "contact_space_group": "Pbam", "spin": "none, so any magnetic order is left out", "terminating_element": null, "segregated_element": null, "method": "Periodic cells of alternating semiconductor and contact, each with two interfaces and its own orientation of the contact, which takes the strain. The learned potential PET-MAD chose each cell's endings and arrangement. Our DFT code then relaxed all but the semiconductor's middle in r²SCAN (PAW, 480 eV). A barrier joins r²SCAN's Fermi level to the bulk's HSE06 band edges through the electrostatic potential in that middle, with spin–orbit coupling in the valence edge. It and the interface energy are means of the cell's two interfaces. The interface energy is against the bulk semiconductor and the strained contact, whose strain energy is the learned potential's, at the chemical potentials given, which are in the middle of any range that is left free, and against the pure element for any added atoms. That with no reservoir has each cell at the potentials that favour it least, of those that the two crystals allow. A relaxation has settled once its forces are under 0.12 eV/Å and the next step promises under 0.03 eV, or once they are under 0.35 eV/Å and two steps have gained under 0.03 eV.", "check_against_measurements": {"summary": "This method failed its comparison with measurements on such contacts. Against published electron barriers of 28 contacts on ZnO and β-Ga₂O₃, it was 0.57 eV off (root mean square), and 0.28 eV too low on average. The difference between two contacts was 0.75 eV off, which is worse than the 0.25 eV of predicting none, as it makes barriers vary with the metal far more than measured ones do. Compounds and interface energies are unchecked. That comparison came before the search was made to favour stoichiometric faces, and a rerun of most of its cases was still worse than predicting none. The calculated gaps of ZnO and β-Ga₂O₃ are only 2.50 and 4.19 eV, against a measured 3.35 (as quoted in Allen's thesis, University of Canterbury, 2008) and 4.88 (as quoted by Mock et al., Physical Review B 96, 245205, 2017), so hole barriers are probably too low. So these values are this method's, and aren't known to be a real contact's.", "properties": {}}, "notes": ["with one cell, the barrier is that of the arrangement found, and another search could give a different one", "every interface is clean and at 0 K; the search lets the outer 3 to 4 Å of each crystal mix, which for a reactive metal can take up most or all of the contact, as that may be only 11 Å thick", "the search is short and can miss the lowest arrangement, and the barriers have no image lowering or band bending", "the k-mesh is shifted to leave out the zone's centre, so states at a band's very edge aren't sampled; a negative barrier means that the Fermi level lies in the band, and its size is rough", "VASP supplied the band edges' small steps from the k-mesh to the true extrema, and the spin–orbit shift", "in choosing the cells, any more or less O than a stoichiometric face has was priced at whichever end of the semiconductor's range of chemical potentials favours it least"], "caution": "Some of these results are doubtful; see the notes after them.", "electron_barrier_eV": -0.18, "hole_barrier_eV": 2.68, "hse06_band_gap_eV": 2.5, "interface_energy_J_per_m2": 0.2, "interface_energy_with_no_reservoir_J_per_m2": 1.14, "values_are": "means over the cells", "cells_without_a_result": 0, "barrier_standard_error_eV": 0.27, "barrier_standard_error_is": "from the 0.27 eV by which such a contact's cells usually scatter", "chemical_potentials_against_the_elements_eV": {"Zn": -1.64, "O": -1.64, "Ti": -1.12, "Rh": -0.67}, "cells": [{"contact_face": "(010)", "contact_strains_percent": [5.1, -2.7], "area_angstrom2": 67.7, "formula": "O65Rh54Ti38Zn64", "electron_barrier_eV": -0.18, "hole_barrier_eV": 2.68, "interface_energy_J_per_m2": 0.2, "rough_electron_barriers_at_the_semiconductors_upper_and_lower_faces_from_the_field_in_its_middle_eV": [-0.39, 0.03], "k_mesh": [6, 2, 1], "largest_force_eV_per_angstrom": 0.064, "relaxation_settled": true, "thickest_mixed_layer_angstrom": 0.4, "contact_atoms": 92, "contact_atoms_over_3.6_angstrom_from_the_semiconductors": 65, "structure_from_the_learned_potential": {"lattice_angstrom": [[0.0, 5.226, 0.0], [-12.955, 0.0, 0.0], [-5.001, 0.008, 42.95]], "species": ["Ti", "Ti", "Ti", "Rh", "Rh", "Rh", "Rh", "Rh", "Ti", "Rh", "Ti", "Ti", "Rh", "Rh", "Rh", "Ti", "Ti", "Ti", "O", "Ti", "Zn", "O", "Zn", "O", "O", "O", "Zn", "Zn", "O", "O", "Zn", "Zn", "O", "Zn", "O", "Zn", "Zn", "O", "O", "Zn", "O", "Zn", "O", "Zn", "O", "O", "Zn", "Zn", "O", "Zn", "Zn", "O", "O", "O", "O", "O", "Zn", "Zn", "Zn", "Zn", "Zn", "O", "Zn", "O", "Zn", "O", "Zn", "O", "Zn", "O", "Zn", "O", "Zn", "O", "Zn", "O", "Zn", "O", "Zn", "O", "Zn", "O", "Zn", "O", "Zn", "O", "Zn", "O", "Zn", "O", "Zn", "O", "Zn", "O", "Zn", "O", "Zn", "O", "Zn", "O", "Zn", "O", "Zn", "O", "Zn", "O", "Zn", "O", "Zn", "O", "Zn", "O", "Zn", "O", "Zn", "O", "Zn", "O", "Zn", "O", "Zn", "O", "Zn", "O", "Zn", "Zn", "Zn", "O", "O", "O", "O", "Zn", "Zn", "Zn", "O", "O", "Zn", "Zn", "O", "O", "Zn", "Zn", "O", "O", "O", "O", "Zn", "Zn", "Ti", "Ti", "Ti", "Ti", "Rh", "Rh", "Rh", "Ti", "Ti", "Ti", "Rh", "Rh", "Rh", "Rh", "Rh", "Rh", "Ti", "Ti", "Ti", "Rh", "Rh", "Rh", "Rh", "Rh", "Rh", "Ti", "Ti", "Ti", "Rh", "Rh", "Rh", "Rh", "Rh", "Rh", "Ti", "Ti", "Ti", "Rh", "Rh", "Rh", "Ti", "Ti", "Ti", "Rh", "Rh", "Rh", "Rh", "Rh", "Rh", "Ti", "Ti", "Ti", "Rh", "Rh", "Rh", "Ti", "Ti", "Ti", "Rh", "Rh", "Rh", "Rh", "Rh", "Rh", "Ti", "Ti", "Ti", "Rh", "Rh", "Rh", "Rh", "Rh", "Rh"], "cartesian_positions_angstrom": [[-3.07, 1.77, -16.718], [-11.744, 1.726, -16.659], [-7.403, 1.721, -16.67], [-3.027, 4.533, -16.363], [-7.46, 4.463, -16.305], [-11.736, 4.421, -16.258], [-5.238, 0.918, -15.396], [-0.918, 0.96, -15.346], [-5.238, 3.619, -15.341], [-9.588, 0.855, -15.211], [-9.491, 3.507, -15.071], [-1.042, 3.534, -14.988], [-3.255, 2.63, -14.269], [-11.671, 2.429, -14.189], [-7.207, 2.51, -14.143], [-12.009, 5.24, -13.791], [-6.506, 0.234, -13.342], [-3.307, 0.252, -13.326], [-0.137, 3.735, -13.256], [-9.429, 1.027, -12.869], [-5.073, 2.805, -12.479], [-4.952, 0.248, -12.252], [-1.816, 2.641, -12.253], [-10.896, 5.25, -12.138], [-2.033, 0.509, -12.087], [-7.984, 0.104, -12.038], [-10.744, 3.149, -11.996], [-8.073, 3.218, -12.004], [-4.884, 3.118, -10.48], [-1.63, 3.142, -10.387], [-1.659, 5.119, -10.278], [-4.85, 5.095, -10.267], [-11.321, 3.241, -10.159], [-11.348, 5.235, -10.128], [-8.078, 3.253, -10.078], [-8.076, 5.235, -9.976], [-3.277, 2.522, -9.44], [-0.059, 0.589, -9.385], [-3.272, 0.545, -9.362], [-0.045, 2.574, -9.372], [-6.39, 0.595, -9.3], [-6.387, 2.569, -9.323], [-9.734, 0.643, -9.253], [-9.716, 2.612, -9.203], [-3.245, 3.19, -7.582], [-0.025, 3.218, -7.52], [-3.242, 5.173, -7.469], [-0.03, 5.197, -7.46], [-6.442, 3.217, -7.478], [-6.441, 5.191, -7.394], [-9.73, 5.216, -7.344], [-9.72, 3.248, -7.378], [-1.638, 0.611, -6.556], [-8.073, 0.627, -6.534], [-11.382, 0.63, -6.539], [-4.825, 0.611, -6.524], [-1.647, 2.593, -6.56], [-4.817, 2.588, -6.533], [-11.384, 2.611, -6.515], [-8.059, 2.607, -6.511], [-4.855, -0.006, -4.639], [-4.854, 3.241, -4.69], [-1.621, -0.0, -4.66], [-1.623, 3.24, -4.707], [-11.341, 0.004, -4.645], [-11.341, 3.253, -4.671], [-8.094, 0.002, -4.639], [-8.093, 3.252, -4.667], [-6.478, 2.62, -3.74], [-6.478, 0.64, -3.74], [-3.239, 2.62, -3.74], [-3.239, 0.64, -3.74], [0.0, 2.62, -3.74], [0.0, 0.64, -3.74], [-9.716, 2.62, -3.74], [-9.716, 0.64, -3.74], [-3.239, 0.008, -1.87], [-3.239, 3.253, -1.87], [0.0, 0.008, -1.87], [0.0, 3.253, -1.87], [-9.716, 0.008, -1.87], [-9.716, 3.253, -1.87], [-6.478, 0.008, -1.87], [-6.478, 3.253, -1.87], [-4.858, 2.62, -0.935], [-4.858, 0.64, -0.935], [-1.619, 2.62, -0.935], [-1.619, 0.64, -0.935], [-11.336, 2.62, -0.935], [-11.336, 0.64, -0.935], [-8.097, 2.62, -0.935], [-8.097, 0.64, -0.935], [-1.619, 0.008, 0.935], [-1.619, 3.253, 0.935], [-11.336, 0.008, 0.935], [-11.336, 3.253, 0.935], [-8.097, 0.008, 0.935], [-8.097, 3.253, 0.935], [-4.858, 0.008, 0.935], [-4.858, 3.253, 0.935], [-3.239, 2.62, 1.87], [-3.239, 0.64, 1.87], [0.0, 2.62, 1.87], [0.0, 0.64, 1.87], [-9.716, 2.62, 1.87], [-9.716, 0.64, 1.87], [-6.478, 2.62, 1.87], [-6.478, 0.64, 1.87], [0.0, 0.008, 3.74], [0.0, 3.253, 3.74], [-9.716, 0.008, 3.74], [-9.716, 3.253, 3.74], [-6.478, 0.008, 3.74], [-6.478, 3.253, 3.74], [-3.239, 0.008, 3.74], [-3.239, 3.253, 3.74], [-1.619, 2.612, 4.574], [-1.619, 0.655, 4.619], [-11.325, 2.603, 4.617], [-11.327, 0.628, 4.696], [-8.097, 2.597, 4.668], [-8.097, 0.603, 4.777], [-4.869, 2.603, 4.616], [-4.867, 0.628, 4.694], [-1.619, 0.036, 6.456], [-4.931, 5.221, 6.548], [-11.267, 5.22, 6.552], [-1.617, 3.295, 6.457], [-11.253, 3.24, 6.522], [-4.94, 3.241, 6.52], [-8.097, 3.188, 6.593], [-8.098, 5.18, 6.663], [-3.261, 2.66, 7.219], [-12.931, 2.658, 7.223], [-3.249, 0.68, 7.316], [-12.948, 0.678, 7.324], [-6.492, 2.517, 7.463], [-9.701, 2.517, 7.464], [-9.731, 0.539, 7.659], [-6.464, 0.541, 7.658], [-2.985, 0.674, 9.236], [-0.263, 0.68, 9.247], [-3.149, 2.798, 9.261], [-0.08, 2.799, 9.266], [-6.437, 2.915, 9.437], [-9.747, 2.903, 9.442], [-6.22, 0.222, 9.632], [-9.963, 0.229, 9.633], [-1.616, 3.649, 10.037], [-4.777, 2.919, 10.419], [-11.406, 2.918, 10.424], [-8.09, 2.864, 10.566], [-4.046, 5.146, 11.265], [-12.132, 5.15, 11.265], [-8.092, 5.23, 11.38], [-1.613, 0.946, 12.104], [-5.985, 0.995, 12.397], [-10.197, 0.996, 12.404], [-1.613, 3.547, 12.336], [-10.199, 3.537, 12.508], [-5.982, 3.536, 12.507], [-3.719, 1.881, 13.379], [-12.464, 1.881, 13.38], [-8.089, 1.908, 13.541], [-12.412, 4.374, 13.75], [-3.768, 4.374, 13.752], [-8.088, 4.388, 13.841], [-5.922, 0.271, 14.745], [-10.262, 0.268, 14.746], [-1.614, 0.314, 14.565], [-5.916, 2.873, 15.152], [-10.264, 2.871, 15.152], [-1.613, 2.92, 15.085], [-3.753, 1.746, 15.944], [-8.089, 1.751, 16.054], [-12.428, 1.746, 15.945], [-3.755, 4.495, 16.359], [-8.087, 4.498, 16.42], [-12.422, 4.494, 16.359], [-5.914, 0.977, 17.494], [-10.262, 0.978, 17.492], [-1.612, 0.965, 17.448], [-5.912, 3.591, 17.487], [-10.264, 3.592, 17.486], [-1.612, 3.578, 17.454], [-3.758, 2.684, 18.566], [-8.087, 2.691, 18.591], [-12.418, 2.683, 18.565], [-3.757, 0.198, 18.914], [-8.088, 0.201, 18.935], [-12.421, 0.198, 18.912], [-5.915, 4.314, 19.84], [-10.256, 4.314, 19.835], [-1.61, 4.293, 19.829], [-5.92, 1.701, 20.241], [-10.255, 1.7, 20.236], [-1.614, 1.679, 20.23], [-3.762, 2.817, 21.14], [-8.087, 2.819, 21.145], [-12.419, 2.812, 21.138], [-3.762, 0.075, 21.503], [-8.081, 0.077, 21.496], [-12.412, 0.07, 21.494], [-5.915, 0.99, 22.599], [-10.255, 0.976, 22.584], [-1.614, 0.967, 22.601], [-5.916, 3.597, 22.594], [-10.253, 3.589, 22.577], [-1.613, 3.58, 22.606], [-3.759, 1.895, 23.702], [-8.077, 1.889, 23.67], [-12.425, 1.873, 23.691], [-3.766, 4.371, 24.076], [-8.071, 4.366, 24.059], [-12.424, 4.352, 24.086], [-5.903, 0.292, 24.956], [-10.256, 0.245, 24.918], [-1.63, 0.273, 24.966], [-5.919, 2.924, 25.396], [-10.253, 2.869, 25.299], [-1.611, 2.891, 25.465]]}, "structure_relaxed_in_r2scan": {"lattice_angstrom": [[0.0, 5.226, 0.0], [-12.955, 0.0, 0.0], [-4.993, 0.015, 42.964]], "species": ["Ti", "Ti", "Ti", "Rh", "Rh", "Rh", "Rh", "Rh", "Ti", "Rh", "Ti", "Ti", "Rh", "Rh", "Rh", "Ti", "Ti", "Ti", "O", "Ti", "Zn", "O", "Zn", "O", "O", "O", "Zn", "Zn", "O", "O", "Zn", "Zn", "O", "Zn", "O", "Zn", "Zn", "O", "O", "Zn", "O", "Zn", "O", "Zn", "O", "O", "Zn", "Zn", "O", "Zn", "Zn", "O", "O", "O", "O", "O", "Zn", "Zn", "Zn", "Zn", "Zn", "O", "Zn", "O", "Zn", "O", "Zn", "O", "Zn", "O", "Zn", "O", "Zn", "O", "Zn", "O", "Zn", "O", "Zn", "O", "Zn", "O", "Zn", "O", "Zn", "O", "Zn", "O", "Zn", "O", "Zn", "O", "Zn", "O", "Zn", "O", "Zn", "O", "Zn", "O", "Zn", "O", "Zn", "O", "Zn", "O", "Zn", "O", "Zn", "O", "Zn", "O", "Zn", "O", "Zn", "O", "Zn", "O", "Zn", "O", "Zn", "O", "Zn", "O", "Zn", "Zn", "Zn", "O", "O", "O", "O", "Zn", "Zn", "Zn", "O", "O", "Zn", "Zn", "O", "O", "Zn", "Zn", "O", "O", "O", "O", "Zn", "Zn", "Ti", "Ti", "Ti", "Ti", "Rh", "Rh", "Rh", "Ti", "Ti", "Ti", "Rh", "Rh", "Rh", "Rh", "Rh", "Rh", "Ti", "Ti", "Ti", "Rh", "Rh", "Rh", "Rh", "Rh", "Rh", "Ti", "Ti", "Ti", "Rh", "Rh", "Rh", "Rh", "Rh", "Rh", "Ti", "Ti", "Ti", "Rh", "Rh", "Rh", "Ti", "Ti", "Ti", "Rh", "Rh", "Rh", "Rh", "Rh", "Rh", "Ti", "Ti", "Ti", "Rh", "Rh", "Rh", "Ti", "Ti", "Ti", "Rh", "Rh", "Rh", "Rh", "Rh", "Rh", "Ti", "Ti", "Ti", "Rh", "Rh", "Rh", "Rh", "Rh", "Rh"], "cartesian_positions_angstrom": [[-3.068, 1.784, -16.742], [-11.774, 1.76, -16.677], [-7.404, 1.744, -16.717], [-3.058, 4.535, -16.369], [-7.474, 4.49, -16.291], [-11.73, 4.481, -16.273], [-5.249, 0.929, -15.431], [-0.951, 0.933, -15.337], [-5.234, 3.607, -15.297], [-9.582, 0.857, -15.207], [-9.513, 3.479, -15.047], [-1.058, 3.545, -14.95], [-3.24, 2.583, -14.292], [-11.666, 2.448, -14.178], [-7.243, 2.483, -14.16], [-12.015, 5.252, -13.818], [-6.501, 0.241, -13.363], [-3.303, 0.267, -13.313], [-0.11, 3.736, -13.253], [-9.422, 1.03, -12.873], [-5.074, 2.782, -12.521], [-4.973, 0.328, -12.243], [-1.886, 2.674, -12.263], [-10.895, 5.272, -12.135], [-2.073, 0.481, -12.042], [-7.984, 0.098, -12.036], [-10.711, 3.196, -12.034], [-8.036, 3.226, -12.02], [-4.878, 3.127, -10.489], [-1.63, 3.138, -10.387], [-1.654, 5.116, -10.262], [-4.84, 5.101, -10.296], [-11.306, 3.244, -10.182], [-11.34, 5.235, -10.147], [-8.067, 3.257, -10.082], [-8.06, 5.239, -9.999], [-3.279, 2.522, -9.451], [-0.045, 0.591, -9.381], [-3.276, 0.549, -9.347], [-0.033, 2.575, -9.396], [-6.378, 0.6, -9.302], [-6.374, 2.574, -9.333], [-9.723, 0.644, -9.261], [-9.71, 2.614, -9.215], [-3.244, 3.19, -7.577], [-0.021, 3.216, -7.526], [-3.243, 5.173, -7.472], [-0.024, 5.195, -7.47], [-6.437, 3.218, -7.474], [-6.435, 5.192, -7.411], [-9.725, 5.217, -7.364], [-9.718, 3.248, -7.38], [-1.632, 0.609, -6.555], [-8.07, 0.626, -6.535], [-11.376, 0.628, -6.538], [-4.826, 0.611, -6.518], [-1.642, 2.591, -6.569], [-4.816, 2.586, -6.535], [-11.381, 2.609, -6.524], [-8.058, 2.607, -6.52], [-4.855, -0.006, -4.644], [-4.854, 3.241, -4.684], [-1.621, -0.001, -4.667], [-1.622, 3.239, -4.706], [-11.341, 0.003, -4.652], [-11.341, 3.252, -4.671], [-8.094, 0.002, -4.649], [-8.093, 3.252, -4.667], [-6.478, 2.62, -3.74], [-6.478, 0.64, -3.74], [-3.239, 2.62, -3.74], [-3.239, 0.64, -3.74], [0.0, 2.62, -3.74], [0.0, 0.64, -3.74], [-9.716, 2.62, -3.74], [-9.716, 0.64, -3.74], [-3.239, 0.008, -1.87], [-3.239, 3.253, -1.87], [0.0, 0.008, -1.87], [0.0, 3.253, -1.87], [-9.716, 0.008, -1.87], [-9.716, 3.253, -1.87], [-6.478, 0.008, -1.87], [-6.478, 3.253, -1.87], [-4.858, 2.62, -0.935], [-4.858, 0.64, -0.935], [-1.619, 2.62, -0.935], [-1.619, 0.64, -0.935], [-11.336, 2.62, -0.935], [-11.336, 0.64, -0.935], [-8.097, 2.62, -0.935], [-8.097, 0.64, -0.935], [-1.619, 0.008, 0.935], [-1.619, 3.253, 0.935], [-11.336, 0.008, 0.935], [-11.336, 3.253, 0.935], [-8.097, 0.008, 0.935], [-8.097, 3.253, 0.935], [-4.858, 0.008, 0.935], [-4.858, 3.253, 0.935], [-3.239, 2.62, 1.87], [-3.239, 0.64, 1.87], [0.0, 2.62, 1.87], [0.0, 0.64, 1.87], [-9.716, 2.62, 1.87], [-9.716, 0.64, 1.87], [-6.478, 2.62, 1.87], [-6.478, 0.64, 1.87], [0.0, 0.008, 3.74], [0.0, 3.253, 3.74], [-9.716, 0.008, 3.74], [-9.716, 3.253, 3.74], [-6.478, 0.008, 3.74], [-6.478, 3.253, 3.74], [-3.239, 0.008, 3.74], [-3.239, 3.253, 3.74], [-1.619, 2.614, 4.588], [-1.619, 0.659, 4.613], [-11.322, 2.602, 4.629], [-11.329, 0.629, 4.692], [-8.097, 2.597, 4.68], [-8.097, 0.603, 4.775], [-4.871, 2.602, 4.629], [-4.865, 0.629, 4.692], [-1.619, 0.033, 6.448], [-4.927, 5.223, 6.559], [-11.265, 5.223, 6.56], [-1.618, 3.295, 6.463], [-11.253, 3.244, 6.52], [-4.939, 3.245, 6.52], [-8.096, 3.194, 6.591], [-8.096, 5.184, 6.681], [-3.266, 2.657, 7.231], [-12.927, 2.656, 7.232], [-3.24, 0.679, 7.323], [-12.953, 0.678, 7.323], [-6.493, 2.519, 7.474], [-9.699, 2.518, 7.475], [-9.733, 0.549, 7.656], [-6.459, 0.55, 7.656], [-2.984, 0.678, 9.254], [-0.251, 0.678, 9.254], [-3.147, 2.779, 9.254], [-0.086, 2.779, 9.255], [-6.427, 3.006, 9.411], [-9.761, 3.002, 9.412], [-6.237, 0.192, 9.654], [-9.95, 0.192, 9.655], [-1.616, 3.632, 10.042], [-4.798, 2.92, 10.405], [-11.391, 2.918, 10.407], [-8.094, 2.883, 10.583], [-4.016, 5.112, 11.267], [-12.168, 5.113, 11.265], [-8.092, 5.206, 11.391], [-1.613, 0.898, 12.095], [-5.986, 0.988, 12.344], [-10.196, 0.988, 12.344], [-1.614, 3.556, 12.332], [-10.197, 3.546, 12.515], [-5.986, 3.545, 12.516], [-3.715, 1.905, 13.359], [-12.467, 1.906, 13.359], [-8.091, 1.931, 13.518], [-12.4, 4.386, 13.791], [-3.782, 4.386, 13.791], [-8.092, 4.4, 13.859], [-5.925, 0.303, 14.713], [-10.258, 0.304, 14.714], [-1.613, 0.336, 14.551], [-5.91, 2.896, 15.152], [-10.271, 2.896, 15.151], [-1.613, 2.947, 15.084], [-3.752, 1.758, 15.934], [-8.09, 1.761, 16.039], [-12.43, 1.759, 15.934], [-3.754, 4.523, 16.355], [-8.09, 4.533, 16.413], [-12.427, 4.524, 16.354], [-5.91, 0.973, 17.482], [-10.27, 0.974, 17.483], [-1.614, 0.955, 17.432], [-5.912, 3.586, 17.488], [-10.268, 3.589, 17.485], [-1.614, 3.56, 17.461], [-3.76, 2.639, 18.568], [-8.089, 2.646, 18.585], [-12.422, 2.639, 18.566], [-3.749, 0.167, 18.938], [-8.088, 0.176, 18.955], [-12.433, 0.168, 18.938], [-5.917, 4.278, 19.836], [-10.26, 4.283, 19.831], [-1.615, 4.24, 19.836], [-5.917, 1.663, 20.243], [-10.259, 1.67, 20.238], [-1.614, 1.628, 20.231], [-3.756, 2.781, 21.13], [-8.084, 2.792, 21.125], [-12.425, 2.782, 21.122], [-3.762, 0.029, 21.505], [-8.084, 0.037, 21.494], [-12.417, 0.026, 21.498], [-5.916, 0.981, 22.598], [-10.254, 0.977, 22.585], [-1.614, 0.954, 22.606], [-5.912, 3.591, 22.599], [-10.256, 3.589, 22.586], [-1.615, 3.572, 22.626], [-3.762, 1.919, 23.715], [-8.073, 1.928, 23.669], [-12.421, 1.908, 23.701], [-3.776, 4.386, 24.094], [-8.072, 4.382, 24.071], [-12.427, 4.366, 24.104], [-5.923, 0.329, 24.955], [-10.259, 0.274, 24.913], [-1.622, 0.308, 24.973], [-5.911, 2.975, 25.432], [-10.245, 2.906, 25.336], [-1.625, 2.923, 25.494]]}}], "notes_on_the_results": {"notes": ["at electron barriers under 0.37 eV the Fermi level is inside r²SCAN's own conduction band, whose electrons may hold the barrier up", "the search could add or remove atoms at the chemical potentials given, as if from a reservoir, and the interface energy includes what that gained; had the two crystals been their only source, with pure elements left over, the same cells would give 1.14 J/m², or less if those elements reacted in turn"]}, "run_times": ["structure search with the learned potential PET-MAD (221 atoms): 1,599 s on 16 vCPUs (AMD EPYC).", "r²SCAN relaxation in our DFT code (221 atoms): 596 s on 16 vCPUs (AMD EPYC).", "r²SCAN single point in our DFT code (221 atoms): 603 s on 60 vCPUs (AMD EPYC)."]}